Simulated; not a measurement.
{"formula": "C7H18N2", "space_group": "Cmc2_1", "property": "effective masses", "method": {"name": "r²SCAN+rVV10 without spin–orbit coupling or phonons, as the bare bands' conductivity masses, averaged over each edge's carriers at 300 K", "program": "The DFT code and BoltzTraP2 26.3.1", "known_error": "We have no test on crystals of molecules, whose masses depend strongly on the functional, and whose real carriers often hop as small polarons."}, "notes": ["A carrier's mass is the harmonic mean over directions.", "The distance to the next band is the least at one k-point, among the states within 0.1 eV of the edge.", "Coordinates of k are in the reciprocal axes of the conventional cell.", "The remaining notes are on the crystal's structure and ground state.", "In a crystal of molecules, the gap in r²SCAN+rVV10 was typically 35 to 45% narrower than by G₀W₀ in our tests."], "structure": {"cell": {"a": 22.661, "b": 6.306, "c": 5.414}, "sites": [["C", "4a", 0, 0.2123, 0], ["C", "8b", 0.056, 0.2938, 0.1229], ["C", "8b", 0.1125, 0.205, 0.012], ["C", "8b", 0.1675, 0.2808, 0.148], ["H", "4a", 0, 0.0384, 0.0046], ["H", "4a", 0, 0.2567, 0.8039], ["H", "8b", 0.0545, 0.2531, 0.3201], ["H", "8b", 0.0569, 0.4676, 0.1144], ["H", "8b", 0.111, 0.0313, 0.0178], ["H", "8b", 0.1158, 0.2491, 0.8163], ["H", "8b", 0.1624, 0.2471, 0.3457], ["H", "8b", 0.171, 0.4537, 0.1325], ["H", "8b", 0.2315, 0.2263, 0.8848], ["H", "8b", 0.2224, 0.0285, 0.0792], ["N", "8b", 0.2234, 0.1895, 0.0661]], "relaxed_in": "r²SCAN+rVV10", "starting_structure": "a measured one from the Crystallography Open Database"}, "values": {"electron_mass_mₑ": 1.3, "electron_masses_by_direction_mₑ": {"along c": 0.59, "along b": 1.8, "along a": 28}, "electron_density_of_states_mass_mₑ": 6.0, "effective_density_of_conduction_states_at_300_K_per_cm3": 3.7e+20, "conduction_bottom_at": "near k = (0, 0.46, 0.46)", "distance_to_the_next_conduction_band_eV": 0.0, "hole_mass_mₑ": 2.6, "hole_masses_by_direction_mₑ": {"along a": 1.2, "along c": 3.8, "along b": 16}, "hole_density_of_states_mass_mₑ": 4.0, "effective_density_of_valence_states_at_300_K_per_cm3": 2e+20, "valence_top_at": "zone-boundary point k = (1, 0, 0)", "distance_to_the_next_valence_band_eV": 0.05}, "ground_state": {"method": "r²SCAN+rVV10", "program": "dft", "energy_above_hull_meV_per_atom": 59, "magnetic_order": "none"}, "notes_on_the_results": {"notes": ["The remaining notes are on the crystal's structure and ground state.", "Its volume ends 10% smaller and its cell's c ends 7% shorter than in the measured structure from which it began. The calculation leaves out thermal and zero-point expansion."]}, "run_times": {"this_property": ["r²SCAN+rVV10 single point with band energies, 7 runs (54 atoms, 32 k-points): from 8 s (bands at 1 k-point) to 58 s (bands at 320 k-points) on 16 vCPUs (AMD EPYC), summing to 3.7 min.", "BoltzTraP2, band interpolation and Boltzmann transport (54 atoms, 7 bands, 696 irreducible k-points): 16 s on 4 vCPUs (AMD EPYC).", "Together these used 61 vCPU-minutes."]}}